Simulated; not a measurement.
{"property": "XPS core-level shifts at a defect", "host": "wurtzite GaN", "formula": "GaN", "space_group": "P6_3mc", "defect": "F on a site of N next to F on a site of N", "symbol": "F_N–F_N(+2)", "charge": 2, "series": ["Core-level shifts of F in wurtzite GaN", "Core-level shifts of the host's atoms around a guest on a site of N next to F on a site of N in wurtzite GaN"], "method": "Every value is calculated by DFT, and not measured, in the plane-wave PAW program VASP 6.6.1. The cell has 156 sites, on a lattice from r²SCAN in our DFT code, with one mean-value k-point, a cutoff of 410 eV, a finer grid for the density than usual and the PAW files F, Ga_d_GW and N. The start is the lowest state of this charge in an earlier search of many sites, shapes and spins, in r²SCAN and HSE06. Its relaxation is in the meta-GGA r²SCAN, as a closed shell. That state's bonds, charges and core levels are used to choose at most three atoms, within 5.5 Å of the defect. On that structure, r²SCAN, the screened hybrid HSE06 and the GGA PBEsol give each one's binding energy as the difference of two total energies (ΔSCF), without and with a whole core hole. Its electron leaves the cell, the valence electrons relax, and the atoms and the other core electrons are held. The hole has no spin, and there is no spin–orbit coupling. Such an energy holds a constant of the PAW file, so only its shift is given, from a reference in the same supercell. Our own code aligns each cell with the perfect one by its far atoms' core levels, and takes out the potential of a charged defect's images, as Kumagai and Oba's point charges (Phys. Rev. B 89, 195205) in the crystal's calculated static permittivity. Bader charges are from critic2, with the smooth valence density summed in the whole density's basins, so they can differ from all-electron ones. The warm-ups start from neutral atoms' density, which in a charged cell draws a harmless warning from VASP's mixer (BRMIX).", "definitions": "A positive shift is to a higher binding energy. It's that between two peaks of one sample, with one Fermi level, in the limit of few defects. A defect that moves the Fermi level also moves all the peaks together, which isn't counted. A charged defect's own potential is counted, with no screening by free carriers or by a nearby defect of the other sign. The initial-state part is from the Kohn–Sham core level in the ground state, and the screening part is the rest, which is negative where the electrons screen the hole better than at the reference. The final state is the one that an SCF with a closed shell reached, and there are no satellites, widths or intensities. Few atoms lie beside a dilute defect, so a shift doesn't show that its peak could be seen. A small v is a vacancy.", "lab_check": "This method missed its lab check, whose mark was a mean miss of 25%. On 36 shifts of a host's atom with one or two known bonds changed, r²SCAN's mean miss was 0.63 eV, or 56% of the measured shifts' mean size (59% in HSE06 and 52% in PBEsol). Of the 34 that were measured at 0.3 eV or more, it gave 33 the right sign and 1 almost no shift, but it gave the smaller shift of Si–H in silicon the wrong sign. All are lines of O, C, Si, Ge or As, so no metal's line was checked, and none was measured at a lone defect in a bulk crystal. They are of the same bond at a surface, at an interface or in a film, where its strain, screening and charge differ. Our shift was too large in 13 of the 14 where our defect was charged (mostly O–H), and too small in 15 of the 22 where it was neutral. On 6 shifts between two forms of a guest, mostly in heavily doped or implanted samples, r²SCAN's mean miss was 2.55 eV (89%), with every sign right. Most of that miss is from two shifts in SiO₂ between forms of opposite charge, which it made about 2.5 times too large.", "known_error": "In our tests in r²SCAN, a cell about twice as large moved 35 shifts at 16 charged defects by a mean 0.02 eV (1.5% of their mean size) and at most 0.08, and 12 shifts at 6 neutral ones by a mean 0.04 eV (6%) and at most 0.15, at a deep defect in silicon. A cutoff of 600 eV with harder PAW files for the light elements moved 20 shifts by a mean 0.01 eV (0.7%). Like atoms' core levels in the perfect cells differ by up to 0.04 eV, and mostly by under 0.01, so a shift of under 0.1 eV means little. Searching 61 defects again, with three times the random moves, found a lower state at 7 of their 183 stable charges (4%).", "lines": [{"line": "F 1s", "atom": "F1", "which": "the defect's own F", "neighbours_in_r²SCAN": "3 Ga at 2.03 to 2.11 Å, 1 N at 2.51 Å and 1 F at 2.53 Å", "Bader_charge_in_r²SCAN_e": -0.83, "against": "the line of F_N(+2) in the same crystal", "shift_eV": {"r²SCAN": -0.94, "HSE06": -0.99, "PBEsol": -0.86}, "agreement_between_methods": "The three methods agree on the sign. They span 0.13 eV, or 14% of their mean size.", "parts_in_r²SCAN_eV": {"initial_state": -0.97, "screening": 0.03}, "alignment_and_images_included_in_r²SCAN_eV": -0.02, "reference_sites_in_r²SCAN": [{"neighbours": "4 Ga at 2.19 to 2.28 Å", "Bader_charge_e": -0.83}]}, {"line": "F 1s", "atom": "F2", "which": "the defect's own F", "neighbours_in_r²SCAN": "3 Ga at 2.05 to 2.15 Å and 1 F at 2.53 Å", "Bader_charge_in_r²SCAN_e": -0.8, "against": "the line of F_N(+2) in the same crystal", "shift_eV": {"r²SCAN": -0.28, "HSE06": -0.31, "PBEsol": -0.26}, "agreement_between_methods": "The three methods agree on the sign. They span 0.05 eV, or 18% of their mean size.", "parts_in_r²SCAN_eV": {"initial_state": -0.47, "screening": 0.19}, "alignment_and_images_included_in_r²SCAN_eV": -0.03, "reference_sites_in_r²SCAN": [{"neighbours": "4 Ga at 2.19 to 2.28 Å", "Bader_charge_e": -0.83}]}, {"line": "Ga 2p", "atom": "Ga3", "which": "the Ga whose bonds the defect changes most, or one of several such, which is on or near a site of its own, 1.6 Å from the nearest part of the defect", "neighbours_in_r²SCAN": "2 N at 1.92 to 1.93 Å, 1 F at 2.03 Å and 1 Ga at 2.45 Å", "Bader_charge_in_r²SCAN_e": 1.16, "against": "the line of Ga in the perfect crystal", "shift_eV": {"r²SCAN": 1.02, "HSE06": 1.04, "PBEsol": 0.97}, "agreement_between_methods": "The three methods agree on the sign. They span 0.07 eV, or 7% of their mean size.", "parts_in_r²SCAN_eV": {"initial_state": 1.26, "screening": -0.24}, "alignment_and_images_included_in_r²SCAN_eV": 0.63, "reference_sites_in_r²SCAN": [{"neighbours": "4 N at 1.95 Å", "Bader_charge_e": 1.61}]}], "structure_in_r²SCAN": {"shape": "One F lies between the sites, with 3 Ga at 2.03 to 2.11 Å, 1 N at 2.51 Å and 1 F at 2.53 Å. One F lies on a 4-fold site of N, with 3 Ga at 2.05 to 2.15 Å and 1 F at 2.53 Å. A 4-fold site of N is empty, 1.16 Å from the F and 3.43 Å from the F. Those two atoms are 2.53 Å apart. Of the host's other atoms, these have drawn together: Ga–Ga from 3.18 to 2.45 Å.", "largest_force_eV_per_Å": 0.02, "triplet_above_the_closed_shell_at_this_structure_and_k_point_eV": 2.56, "nearest_and_most_shifted_atoms": {"columns": "atom, x, y and z (Å from the defect's middle), Bader charge (e), and initial-state shift (eV; F 1s, Ga 2p and N 1s) from its own site in the perfect crystal, or for one of the defect's own atoms from its reference", "rows": ["F1 -0.514 -0.285 -0.260 -0.83 -0.97", "F2 1.068 1.651 0.103 -0.80 -0.47", "Ga3 0.882 -1.147 0.938 +1.16 +1.26", "Ga4 -0.459 -3.198 0.863 +1.09 +0.57", "Ga5 2.809 2.430 0.864 +1.65 +1.28", "Ga6 -0.553 -1.313 -2.059 +1.64 +1.39", "Ga7 -2.308 -0.285 0.857 +1.62 +1.49", "Ga8 -0.746 2.446 0.859 +1.65 +1.46", "Ga9 1.042 1.409 -2.029 +1.66 +1.44", "N10 -2.233 1.495 0.159 -1.58 +0.90", "N11 1.082 -0.436 -2.472 -1.59 +0.97", "N12 -2.173 -0.414 -2.465 -1.60 +0.79", "Ga13 -2.181 1.419 -1.805 +1.64 +0.76", "N14 2.644 4.180 0.160 -1.60 +0.74", "N15 -0.545 4.179 0.152 -1.60 +0.80", "N16 2.646 2.325 -2.422 -1.60 +0.83", "N17 -2.133 -0.442 2.746 -1.59 +0.95"]}, "references": {"F_N(+2)": "One F lies on a 4-fold site of N, with 4 Ga at 2.19 to 2.28 Å."}, "primitive_cell_Å": ["3.1839 0.0000 0.0000", "-1.5920 2.7574 0.0000", "0.0000 0.0000 5.1846"], "supercell_matrix": [[3, -1, 1], [-2, -3, 2], [1, -2, -2]], "nearest_image_Å": 12.6}, "run_times": ["r²SCAN relaxation in VASP, with core levels and a triplet's single point, 2 runs (156 atoms): 1,129 to 1,648 s each on 16 vCPUs (AMD EPYC, Intel Xeon).", "r²SCAN relaxation of the perfect cell in VASP, with core levels (156 atoms): 701 s on 16 vCPUs (AMD EPYC).", "r²SCAN single point in VASP, and its Bader charges in critic2, 3 runs (156 atoms): 605 to 791 s each on 16 vCPUs (AMD EPYC).", "r²SCAN single points without a core hole and with each, in VASP, from a semilocal warm-up, 4 runs (156 atoms): 970 to 2,977 s each on 16 vCPUs (AMD EPYC).", "HSE06 single point without a core hole, in VASP, from a semilocal warm-up, 3 runs (156 atoms): 2,640 to 3,532 s each on 16 vCPUs (AMD EPYC).", "HSE06 single point with a core hole, in VASP, from a semilocal warm-up, 6 runs (156 atoms): 1,786 to 3,754 s each on 16 vCPUs (AMD EPYC, Intel Xeon).", "PBEsol single points without a core hole and with each, in VASP, from a semilocal warm-up, 4 runs (156 atoms): 486 to 1,458 s each on 16 vCPUs (AMD EPYC).", "PBEsol single point without a core hole, in VASP, from a semilocal warm-up (156 atoms): 181 s on 16 vCPUs (Intel Xeon)."]}